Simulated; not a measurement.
{"formula": "InTe2", "space_group": "C2/m", "property": "lattice thermal conductivity", "of": {"temperature_K": 300}, "method": {"name": "harmonic phonons by finite displacements in r²SCAN+rVV10", "program": "Our DFT code for the forces and phonopy 4.13 for the interpolation, with our own scripts for the force constants and sums", "known_error": "In our tests of r²SCAN, 11 of 136 crystals with a measured structure had an imaginary mode, and in 7 crystals whose lowest mode was at 20i to 73i cm⁻¹, VASP's lay within 9 cm⁻¹ of it."}, "notes": ["The electrons are smeared by 0.15 eV, which weakens any anomaly that comes from the Fermi surface.", "In a metal an imaginary mode can depend on the functional: in our test on a compound without moments, one of about 70i cm⁻¹ in r²SCAN was a real 75 in PBEsol.", "The k-points can move a metal's low modes far: in our tests a denser mesh raised one by half in one metal, and made a large imaginary one real in another.", "The values leave out spin–orbit coupling."], "caution": "The crystal's structure or ground state is in some doubt; see the notes after the results.", "structure": {"cell": {"a": 7.838, "b": 4.217, "c": 11.866, "beta": 94.67}, "sites": [["In", "4i", 0.0116, 0, 0.2472], ["Te", "4i", 0.3199, 0, 0.874], ["Te", "4i", 0.3913, 0, 0.4034]], "relaxed_in": "r²SCAN+rVV10", "starting_structure": "a calculated one from the Alexandria database"}, "values": {"conductivity_W_per_m_K": null}, "ground_state": {"method": "r²SCAN+rVV10", "program": "our DFT code", "energy_above_hull_meV_per_atom": 81, "magnetic_order": "none"}, "notes_on_the_results": {"notes": ["No conductivity was calculated, since the Boltzmann equation needs every phonon to be real.", "There are imaginary modes at 4 of the 6 wavevectors that were calculated. The lowest calculated mode is 26i cm⁻¹ at Γ. It has 98% of its kinetic energy on Te, and moves the atoms mostly along b. Te moves furthest. So the crystal, as calculated, would distort at 0 K, unless zero-point motion prevents it. Heat can make such a structure stable, which harmonic phonons can't show.", "The remaining notes are on the crystal's structure and ground state.", "The ground state's bands, in r²SCAN+rVV10, touch or overlap only slightly, and that functional can close a real gap."]}, "run_times": {"this_property": ["Our DFT code, r²SCAN+rVV10 single point, 80 runs: from 20 s (6 atoms, 560 k-points) to 99 s (12 atoms, 576 k-points) on 16 vCPUs (AMD EPYC), summing to 60 min.", "phonopy, phonon spectrum and thermal properties from given force constants (6 atoms): 1 s on 4 vCPUs (Intel Xeon).", "phonopy, phonon density of states from given force constants (6 atoms): 1 s on 4 vCPUs (Intel Xeon).", "Together these used 16 vCPU-hours."]}}